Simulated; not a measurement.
{"formula": "NiSi", "space_group": "Pm-3m", "property": "surface energy and work function", "of": {"face": "(1 1 1)", "termination": "half a plane of Ni, with Si at 0.81 Å beneath it as cut"}, "method": {"name": "r²SCAN on a slab", "program": "dft", "known_error": "In our r²SCAN tests, work functions were 0.2 eV too low on average and up to 0.7 (37 faces of 16 crystals), and five elements' mean surface energies within 21% of measurement; compounds' are untested."}, "notes": ["The slab has no spin, so any moment that Ni would take up at the face is left out.", "The surface stress is rough: in our test on one face of a metal, it went from 0.8 to 1.9 N/m with the mesh and the thickness.", "The cut leaves half of one plane on each side, and a face that ends in a whole plane can have very different values.", "The cut breaks 44.2 Ni–Si (2.42 Å) and 22.1 Ni–Ni (2.80 Å) bonds per nm², for the two new faces together.", "The slab is bare and stoichiometric. A learned potential (PET-OMat) chose its cut and starting positions, from which r²SCAN relaxed it, with its middle held. A reconstruction may have been missed, and no other thickness was tried."], "caution": "Some of these results are doubtful; see the notes after them.", "structure": {"cell": {"a": 2.8}, "sites": [["Ni", "1a", 0, 0, 0], ["Si", "1b", 0.5, 0.5, 0.5]], "relaxed_in": "r²SCAN", "starting_structure": "a calculated one from the Materials Cloud three-dimensional crystals database, as copied in the data set Massive Atomic Diversity", "slab": {"atoms": 40, "thickness_A": 16.2, "surface_cell": {"a": 3.96, "b": 6.86, "gamma": 90.0}}}, "values": {"surface_energy_J_per_m2": 0.61, "work_function_eV": 4.71, "tensile_surface_stress_averaged_over_directions_N_per_m": 4.0, "outer_atoms_move_out_from_slab_middle_A": {"Ni": -0.66}}, "measured": ["Measured on NiSi (Pnma): work function 4.84 eV.", "Measured on NiSi (Pnma): work function 4.82 eV."], "ground_state": {"method": "r²SCAN", "program": "dft", "energy_above_hull_meV_per_atom": 239, "magnetic_order": "none"}, "notes_on_the_results": {"notes": ["Relaxing moves Si atoms by up to 1.7 Å, so the values are of a face that has rearranged, and may no longer end as it was cut.", "Another cut of this face gives 0.55 J/m².", "The remaining notes are on the crystal's structure and ground state.", "The crystal lies 239 meV per atom above another structure of this formula, a measured one (COD 2300558) in space group Pnma."]}, "run_times": {"this_property": ["The learned potential PET-OMat, first guess at the structure, which DFT may not use (2 atoms): 8 s on 4 vCPUs (Intel Xeon).", "The learned potential PET-OMat, screening and relaxations of candidate slabs, 4 runs (at most 112 atoms): from 25 s (1 face) to 3.5 min (7 faces) on 16 vCPUs, summing to 6.8 min.", "r²SCAN relaxation in a fixed cell, 4 runs (cell with vacuum): from 14 s (16 atoms, 130 k-points, 5 steps) to 63 s (40 atoms, 60 k-points, 7 steps) on 16 vCPUs (AMD EPYC), summing to 2.8 min.", "r²SCAN single point, 4 runs (cell with vacuum): from 17 s (16 atoms, 280 k-points) to 61 s (40 atoms, 112 k-points) on 16 vCPUs (AMD EPYC), summing to 2.9 min.", "r²SCAN single point, 3 runs: from 20 s (2 atoms, 9,240 k-points) to 45 s (4 atoms, 4,592 k-points) on 4 vCPUs (AMD EPYC), summing to 85 s.", "Together these used 3.4 vCPU-hours.", "These runs were for 4 cuts of its faces together."]}}